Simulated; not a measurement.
{"formula": "Ni2Mn3O8", "space_group": "C2/m", "property": "a calculation that gave no result", "of": {"calculation": "magnetocrystalline anisotropy", "settings": {"functional": "r2SCAN", "self-consistent": false}}, "method": {"name": "magnetocrystalline anisotropy, for the crystal as relaxed in r²SCAN+U (U = 2.4 eV on Ni and 1.7 eV on Mn)", "program": "dft"}, "notes": ["The remaining notes are on the crystal's structure and ground state.", "In our tests on oxides, the gap in r²SCAN with a U missed measured ones by 0.5 eV on average, and was about as often too wide as too narrow.", "r²SCAN+U can choose the wrong magnetic order, or give one to a crystal that really has none."], "structure": {"cell": {"a": 9.403, "b": 5.69, "c": 4.875, "beta": 96.67}, "sites": [["Ni", "4i", 0.29, 0, 0.9431], ["Mn", "2a", 0, 0, 0], ["Mn", "4h", 0, 0.2563, 0.5], ["O", "4i", 0.1034, 0, 0.3501], ["O", "4i", 0.3916, 0, 0.617], ["O", "8j", 0.117, 0.2289, 0.8498]], "relaxed_in": "r²SCAN+U (U = 2.4 eV on Ni and 1.7 eV on Mn)", "starting_structure": "a calculated one, made by putting other elements into a structure from the Materials Project or the Crystallography Open Database and relaxing it with the learned potential PET-OMat"}, "ground_state": {"method": "r²SCAN+U", "program": "dft", "energy_above_hull_meV_per_atom": 29, "magnetic_order": "ferrimagnetic"}, "notes_on_the_results": {"notes": ["The anisotropy is not settled, since the spins' response to spin–orbit coupling comes out unstable. An unstable response may be the method's fault, or the calculated collinear order may be no minimum."]}, "run_times": {"this_calculation": ["r²SCAN single point with force-theorem magnetic anisotropy, stopped by an error, 3 runs (13 atoms, 72 k-points, spin-polarised): 21 to 63 s each on 16 vCPUs (AMD EPYC), summing to 2.4 min."]}}